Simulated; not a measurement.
{"formula": "Ti4C2SbTe", "space_group": "P-6m2", "property": "relaxed structure and formation energy", "method": {"name": "r²SCAN", "program": "dft", "known_error": "On compounds other than oxides and halides in our tests, it missed measured formation enthalpies by 0.06 eV per atom and volumes by 1.6% on average. Its competing phases and elements may have used any of our builds. Put on one zero, their energies agreed within 0.13 meV per atom in nine of ten, but about one magnetic run in fifty ended in another state."}, "notes": ["A learned potential took the relaxation's first steps, and DFT finished it. No distortion of lower symmetry was looked for, except any that an order of spins or orbitals brings, so the crystal may be unstable against one.", "The values with spin–orbit coupling rest on a further run, with no atom moved. All the others leave it out.", "The hull is built from a list of measured and predicted phases of these elements, in the same method. Most of those were relaxed by a learned potential and then loosely by DFT, which in a few left the potential's cell as it was.", "In our tests the cohesive energies of 22 transition metals missed by 0.4 eV per atom on average, and a compound carries its elements' errors in proportion.", "The states at the Fermi level are averaged over about 0.1 eV.", "A label such as Ti1 counts that element's sites, in the structure's order.", "Our list of phases has no other structure of this formula, so none was compared."], "values": {"formation_energy_eV_per_atom": -0.795, "energy_above_hull_meV_per_atom": 63, "cohesive_energy_eV_per_atom": 5.64, "band_gap_eV": 0.0, "states_at_fermi_level_per_eV_per_atom": 0.51, "unenhanced_sommerfeld_coefficient_mJ_per_K2_per_mol_of_atoms": 1.21, "density_g_per_cm3": 6.42, "volume_Å3_per_atom": 15.02, "magnetic_order": "none", "formation_energy_with_spin_orbit_eV_per_atom": -0.793, "band_gap_with_spin_orbit_eV": 0.0, "states_at_fermi_level_with_spin_orbit_per_eV_per_atom": 0.52, "dimensions_of_bonding": 3, "is_polar": false, "nearest_neighbours_Å": {"Ti–C": 2.18, "Ti–Te": 2.82, "Ti–Sb": 2.89}, "neighbours": {"Ti1": "3 C at 2.18 Å, 3 Te at 2.82 Å and 9 Ti (3 at 2.85 and 6 at 3.30 Å) [TiC₃Te₃ octahedron, angles 72 to 98°]", "Ti2": "3 C at 2.18 Å, 9 Ti (3 at 2.85 and 6 at 3.30 Å) and 3 Sb at 2.89 Å", "C": "6 Ti at 2.18 Å", "Sb": "6 Ti at 2.89 Å and 6 Sb at 3.30 Å", "Te": "6 Ti at 2.82 Å and 6 Te at 3.30 Å"}, "lowest_mixture_of_other_formulas": [{"formula": "Ti6C5", "space_group": "C2/m", "share_of_atoms": 0.458, "formation_energy_eV_per_atom": -0.984, "structure_is_from": "Alexandria"}, {"formula": "Ti3SbTe3", "space_group": "P6_3/m", "share_of_atoms": 0.292, "formation_energy_eV_per_atom": -0.787, "structure_is_by_analogy": true}, {"formula": "TiSb", "space_group": "P6_3/mmc", "share_of_atoms": 0.125, "formation_energy_eV_per_atom": -0.567, "structure_is_from": "the Materials Project"}, {"formula": "Ti3C2Sb", "space_group": "P6_3/mmc", "share_of_atoms": 0.125, "formation_energy_eV_per_atom": -0.852, "structure_is_from": "OQMD"}], "energy_above_that_mixture_meV_per_atom": 63}, "structure": {"cell": {"a": 3.298, "c": 12.763}, "sites": [["Ti", "2g", 0, 0, 0.3372], ["Ti", "2h", "1/3", "2/3", 0.1707], ["C", "2i", "2/3", "1/3", 0.2539], ["Sb", "1a", 0, 0, 0], ["Te", "1d", "1/3", "2/3", 0.5]], "relaxed_in": "r²SCAN", "before_relaxation": {"source": "a calculated one from the Open Quantum Materials Database", "space_group": "P-6m2", "cell": {"a": 3.296, "c": 12.844}, "sites": [["Ti", "2g", 0, 0, 0.3366], ["Ti", "2h", "1/3", "2/3", 0.1718], ["C", "2i", "2/3", "1/3", 0.2539], ["Sb", "1a", 0, 0, 0], ["Te", "1d", "1/3", "2/3", 0.5]]}}, "notes_on_the_results": {"notes": ["Through its 3 C and 3 Te, Ti1 shares a face with 1 Ti, edges with 9 Ti, and corners with 9 Ti (Ti–C/Te–Ti 141 to 180°). Through its 3 C, Ti2 shares edges with 3 Ti, and corners with 9 Ti (Ti–C–Ti 98 to 180°). That count leaves out Sb.", "The formation energy is relative to ω-Ti (lower in r²SCAN than its usual form), graphite, rhombohedral Sb and trigonal Te.", "No lower state came from starting with parallel or opposed spins."]}, "run_times": {"relaxation_and_ground_state": ["The learned potential PET-MAD, first guess at the structure, which DFT may not use (8 atoms): 15 s on 4 vCPUs (AMD EPYC).", "r²SCAN single point, 10 runs (8 atoms): from 5 s (363 k-points, light settings) to 19 s (363 k-points, spin-polarised, light settings) on 4 vCPUs (AMD EPYC), summing to 2.1 min.", "r²SCAN single point, 2 runs (16 atoms, 288 k-points, spin-polarised, light settings): 15 s each on 16 vCPUs (AMD EPYC).", "r²SCAN relaxation (8 atoms, 363 k-points, 6 steps): 16 s on 4 vCPUs (AMD EPYC).", "r²SCAN single point with band energies (8 atoms, 432 k-points, bands at 184 k-points): 20 s on 4 vCPUs (AMD EPYC).", "r²SCAN single point with density of states (8 atoms, 243 k-points, 1,944-point k-mesh for the density of states): 13 s on 4 vCPUs (AMD EPYC).", "r²SCAN+SOC single point with density of states (8 atoms, 243 k-points, 1,944-point k-mesh for the density of states): 25 s on 16 vCPUs (Intel Xeon).", "Together these used 27 vCPU-minutes."]}}